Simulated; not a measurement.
{"formula": "ZrTiS4", "space_group": "P-3m1", "property": "band gap", "method": {"name": "HSE06, without phonons or spin–orbit coupling, but for the values that name the coupling", "program": "dft", "known_error": "In our tests on 150 semiconductors to which it gave 1 to 4 eV, HSE06 missed the measured gap by 0.3 eV on average, and was up to about 1 eV too narrow in ionic ones."}, "notes": ["HSE06's band edges were sought on its k-mesh, at points where the ground state's bands lie at or near their edges, and where its own levels pointed to a narrower gap. So a place that symmetry doesn't fix is usually taken from those bands, and is only rough.", "Coordinates of k are in the reciprocal axes of the conventional cell."], "structure": {"cell": {"a": 3.553, "c": 11.576}, "sites": [["Zr", "1a", 0, 0, 0], ["Ti", "1b", 0, 0, 0.5], ["S", "2d", "1/3", "2/3", 0.1294], ["S", "2d", "1/3", "2/3", 0.6164]], "relaxed_in": "r²SCAN+rVV10", "starting_structure": "a calculated one from the Materials Project"}, "values": {"band_gap_eV": 1.1, "gap_type": "indirect", "valence_top_at": "near k = (0.05, 0.05, 0)", "conduction_bottom_at": "M", "least_direct_gap_eV": 1.28, "least_direct_gap_at": "Γ", "band_gap_with_spin_orbit_eV": 1.09}, "ground_state": {"method": "r²SCAN+rVV10", "program": "dft", "energy_above_hull_meV_per_atom": 32, "band_gap_eV": 0.54, "magnetic_order": "none"}, "notes_on_the_results": {"notes": ["The gap with spin–orbit coupling is HSE06's, less the 0.01 eV that the coupling takes from the gap in r²SCAN on this structure.", "The remaining notes are on the crystal's structure and ground state.", "Another structure of this formula, one built by analogy in space group P2/m, lies 9 meV per atom below the crystal."]}, "run_times": {"this_property": ["HSE06 single point with band energies (6 atoms, 144 k-points, bands at 3 k-points): 11 s on 16 vCPUs (AMD EPYC).", "r²SCAN single point, 2 runs (6 atoms): 5 s (98 k-points) and 6 s (432 k-points) on 4 vCPUs (Intel Xeon).", "r²SCAN single point with band energies, 3 runs (6 atoms, 225 k-points): from 7 s (bands at 41 k-points) to 10 s (bands at 112 k-points) on 4 vCPUs (Intel Xeon), summing to 24 s.", "r²SCAN+SOC single point with band energies (6 atoms, 144 k-points, with a search for the band edges over many further k-points): 8 s on 16 vCPUs (AMD EPYC).", "Together these used 7.4 vCPU-minutes.", "Of these, the runs added for a study of the band edges with spin–orbit coupling (methods run: r²SCAN, r²SCAN+SOC) used 4.5 vCPU-minutes.", "A calculation may also rest on runs that weren't added for it."]}}